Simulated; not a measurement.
{"material": "amorphous Sb₂₆Si₇Te₆₇", "family": "selector and phase-change alloys", "design": {"base": "Te", "second": "Si", "second_percent": 7, "third": "Sb", "third_percent": 26, "fourth": null, "fourth_percent": 0}, "nominal_atomic_percent": {"Sb": 26.0, "Si": 7.0, "Te": 67.0}, "method": "One cell of this glass, which learned potentials quenched from the melt and DFT then relaxed. One cell's values scatter about the glass's. The melts were cooled under a load, which was chosen to bring six trial glasses near their measured densities. So fast a quench leaves more disorder than a real glass has, and the composition may really crystallise or unmix. VASP then calculated the cells in r²SCAN+rVV10 at one k-point, without spin. A cell counts as relaxed if no force is over 0.15 eV/Å. A learned potential proposes how the ions follow a strain or a field, and directions in which it slides are pinned. That can leave one cell's modulus a fifth too high. The moduli are Voigt's averages, an upper bound. Neighbours are counted within 0.4 Å of the sum of their covalent radii but not across four-membered rings, and their means are over the atoms. The mean bond length averages each kind of bond's median. The formation energy is from the elements' crystals and molecules, whose runs had their own cutoff and k-meshes, with no correction. The electrons' responses are plain r²SCAN's. The spectrum is of independent electrons on a finer mesh, with the empty bands raised by HSE06's shift. Tauc's line is fitted where α is 100,000 to 400,000 per cm. The index is at 1550 nm, from that spectrum alone. The index leaves out the defects' absorption, below the Tauc gap or under 0.25 eV in r²SCAN. A nearly gapless cell's index can be a fifth from the others'.", "check_against_measurements": {"summary": "Against measurements on chalcogenide films and glasses, this method's mean error, and its root-mean-square error in a change, were: density 3% low and 4% (32 cases, and 1 with no value); Young's modulus 14% low and 20% (32 cases); index 7% high and 11% (18 cases); dielectric constant κ 4% high and 24% (8 cases, and 2 with no value); Tauc gap 22% low and 29% (27 cases). Over amorphous materials of all sorts, they were 1% high and 2% for 50 bond lengths, and 1% high and 13% for 53 coordination numbers. Between like materials the Tauc gap did no better than predicting no change. There were too few cases to judge dielectric constant κ. No formation energy or thermal conductivity was compared.", "properties": {"density": {"bar": "met", "least_change_taken_as_resolved": "10%"}, "Young's modulus": {"bar": "missed, with an error in a change of 20%, against a bar of 13% and 44% for predicting no change", "least_change_taken_as_resolved": "22%"}, "refractive index": {"bar": "missed, with an error in a change of 11%, against a bar of 3.5% and 22% for predicting no change", "least_change_taken_as_resolved": "13%"}, "mean bond length": {"bar": "missed, with an error in a change of 2.7% among films, against a bar of 2% and 22% for predicting no change", "least_change_taken_as_resolved": "4%"}, "mean coordination number": {"bar": "missed, with an error in a change of 13% (15% among films), against a bar of 10% and 69% for predicting no change", "least_change_taken_as_resolved": "17%"}}, "failed": {"Tauc gap, between like materials": "an error in a change of 29%, against a bar of 9% and 24% for predicting no change"}}, "atoms_in_the_cell": {"Sb": 26, "Si": 7, "Te": 67}, "density_g_per_cm3": 5.552, "youngs_modulus_gpa": 19.009, "mean_coordination": 2.54, "mean_bond_length_angstrom": 2.789, "formation_energy_ev_per_atom": 0.015, "refractive_index": 4.336, "tauc_gap_ev": 0.898, "bulk_modulus_gpa": 16.619, "shear_modulus_gpa": 7.259, "hse06_gap_between_levels_at_gamma_ev": 0.313, "failures": ["It gave no response to a field. Its gap in r²SCAN is under 0.25 eV, which is too narrow for a finite field."], "structure_from_the_learned_potential": {"cubic_cell_side_angstrom": 15.007, "positions_angstrom": {"Sb": [[6.201, 11.729, 5.217], [9.131, 6.083, 8.851], [12.529, 1.476, 5.73], [0.044, 1.794, 1.887], [1.818, 2.802, 7.815], [14.33, 14.107, 8.684], [6.093, 4.258, 14.589], [0.309, 6.052, 3.077], [10.223, 2.913, 14.633], [8.575, 13.996, 14.598], [12.0, 10.458, 8.961], [1.532, 13.75, 14.98], [11.899, 10.407, 0.211], [14.872, 14.693, 5.546], [8.649, 1.268, 3.578], [13.015, 4.179, 13.902], [11.635, 12.972, 12.12], [6.175, 11.923, 12.26], [3.986, 12.984, 8.435], [6.514, 9.931, 1.06], [2.181, 9.775, 3.46], [12.723, 8.984, 4.65], [9.087, 7.556, 5.119], [4.682, 5.376, 8.838], [0.252, 10.683, 11.488], [6.115, 4.48, 4.88]], "Si": [[7.459, 14.24, 8.544], [13.026, 5.458, 10.715], [5.178, 8.039, 2.434], [5.877, 7.95, 13.106], [1.394, 7.083, 10.192], [11.294, 4.049, 2.984], [9.511, 11.578, 3.471]], "Te": [[1.672, 1.786, 5.135], [8.799, 11.408, 13.286], [3.658, 13.353, 4.147], [10.589, 5.464, 1.049], [4.583, 8.863, 4.766], [2.671, 1.883, 13.015], [6.355, 8.399, 10.652], [13.054, 5.026, 4.476], [2.888, 1.22, 1.757], [12.298, 6.671, 12.814], [2.451, 4.769, 10.552], [9.906, 9.531, 2.067], [11.597, 12.947, 3.621], [8.351, 4.875, 12.776], [5.758, 13.817, 14.336], [14.464, 3.544, 11.518], [1.908, 0.274, 9.16], [8.593, 0.528, 12.133], [5.866, 1.848, 3.725], [14.73, 10.722, 8.297], [7.9, 7.914, 14.547], [8.39, 11.929, 9.012], [5.373, 2.354, 12.582], [14.169, 6.852, 8.972], [14.333, 13.759, 11.521], [4.245, 6.132, 13.455], [3.491, 3.902, 1.492], [12.911, 11.565, 5.869], [11.148, 7.383, 7.006], [6.884, 7.13, 6.775], [11.063, 4.211, 9.814], [6.223, 14.394, 6.37], [12.338, 9.988, 11.782], [2.838, 7.8, 1.43], [9.11, 1.112, 8.376], [10.231, 14.757, 6.086], [5.675, 14.573, 10.273], [2.079, 11.957, 5.962], [3.715, 11.767, 1.87], [2.589, 6.049, 6.956], [2.797, 14.164, 12.481], [9.471, 3.856, 4.754], [11.297, 0.921, 12.243], [6.812, 6.091, 2.547], [2.854, 8.51, 8.666], [14.825, 14.026, 2.833], [9.115, 8.186, 10.75], [7.853, 1.903, 0.861], [14.559, 0.745, 14.309], [0.61, 11.176, 14.304], [7.319, 4.091, 10.317], [11.935, 13.155, 0.142], [13.301, 1.804, 8.394], [4.7, 2.762, 7.795], [11.753, 1.775, 1.962], [8.936, 10.507, 5.683], [0.294, 8.032, 5.352], [13.983, 10.235, 2.272], [0.415, 4.602, 0.302], [3.14, 11.097, 10.559], [5.849, 10.777, 7.974], [14.207, 7.682, 1.064], [1.206, 8.088, 12.449], [3.36, 4.883, 4.3], [11.178, 13.179, 9.186], [7.711, 13.133, 2.723], [4.594, 10.021, 13.911]]}}, "structure_relaxed_by_dft": {"cubic_cell_side_angstrom": 15.273, "positions_angstrom": {"Sb": [[6.364, 11.93, 5.354], [9.338, 6.294, 8.694], [12.997, 1.054, 5.637], [15.22, 1.765, 1.96], [1.665, 2.926, 7.549], [15.168, 14.603, 8.968], [5.708, 3.816, 14.001], [15.072, 6.216, 2.599], [9.833, 2.791, 14.915], [8.808, 13.951, 14.98], [12.395, 10.032, 9.301], [1.8, 14.177, 15.112], [11.194, 10.624, 15.007], [0.129, 14.383, 5.527], [8.581, 1.467, 3.706], [12.879, 3.935, 14.226], [11.947, 13.307, 12.146], [6.037, 12.198, 12.263], [4.39, 13.65, 8.58], [6.578, 10.132, 0.989], [2.056, 9.831, 3.604], [13.244, 9.348, 4.569], [9.067, 8.159, 5.201], [4.567, 5.475, 9.508], [0.323, 10.672, 11.991], [6.165, 4.868, 4.999]], "Si": [[7.979, 14.21, 8.634], [13.121, 5.287, 10.937], [5.291, 8.288, 2.451], [6.235, 8.007, 13.281], [1.162, 7.051, 10.869], [11.465, 3.874, 3.015], [9.614, 11.954, 3.49]], "Te": [[1.928, 1.327, 5.211], [9.004, 11.579, 13.429], [3.94, 13.415, 4.026], [10.736, 5.307, 1.07], [4.605, 9.11, 4.766], [2.913, 2.608, 14.092], [6.787, 8.529, 10.847], [13.371, 4.8, 4.385], [2.98, 1.883, 1.519], [12.282, 6.402, 13.031], [2.169, 4.713, 10.848], [9.908, 9.824, 2.187], [11.754, 13.232, 3.514], [8.552, 4.883, 13.133], [5.97, 14.106, 14.343], [14.459, 3.342, 11.809], [2.104, 1.002, 9.561], [8.894, 0.56, 12.792], [5.866, 2.077, 4.289], [14.936, 10.796, 8.274], [8.155, 8.033, 14.871], [8.586, 11.787, 9.191], [5.468, 2.898, 11.372], [14.339, 6.865, 9.382], [14.712, 13.929, 11.732], [4.421, 6.303, 13.648], [3.086, 4.908, 1.998], [13.435, 11.785, 6.108], [11.212, 7.43, 6.916], [6.998, 7.645, 6.935], [11.283, 4.284, 9.528], [6.606, 14.574, 6.525], [12.8, 10.084, 12.121], [2.929, 7.936, 1.461], [9.809, 0.619, 8.591], [10.644, 14.771, 5.936], [6.279, 14.804, 10.409], [2.371, 12.156, 5.929], [3.792, 11.845, 1.754], [3.197, 7.147, 7.602], [2.969, 14.997, 12.6], [9.623, 3.916, 4.788], [11.578, 0.868, 12.092], [6.822, 6.271, 2.558], [2.76, 8.709, 9.834], [0.011, 14.135, 2.745], [9.516, 8.111, 10.902], [7.531, 2.193, 1.168], [14.789, 0.611, 14.696], [0.926, 11.502, 14.63], [8.235, 3.483, 10.781], [12.133, 13.247, 15.236], [13.582, 1.614, 8.342], [4.55, 3.27, 7.716], [11.851, 1.574, 2.089], [9.279, 11.058, 5.842], [0.352, 8.119, 5.373], [14.227, 10.359, 2.134], [0.036, 4.526, 0.292], [3.284, 12.496, 11.245], [5.685, 11.115, 8.29], [13.295, 7.911, 1.163], [0.886, 8.026, 13.152], [3.315, 4.98, 4.726], [11.383, 12.725, 9.148], [7.612, 13.319, 2.91], [4.758, 9.996, 13.974]]}}, "run_times": ["melt and quench on a learned NEP in LAMMPS, and an anneal on PET-MAD-S 1.6, 6 runs (100 atoms): 786 to 1,069 s each on 4 vCPUs (AMD EPYC, Intel Xeon).", "r²SCAN+rVV10 relaxation in VASP, 5 runs (100 atoms): 1,194 to 3,934 s each on 16 vCPUs (AMD EPYC, Intel Xeon).", "r²SCAN response to a field in VASP, with no result, 2 runs: 127 to 180 s each on 16 vCPUs (AMD EPYC).", "r²SCAN+rVV10 elastic constants in VASP, 5 runs (100 atoms): 1,015 to 2,028 s each on 16 vCPUs (AMD EPYC, Intel Xeon).", "HSE06 levels in VASP, 3 runs (100 atoms): 156 to 267 s each on 16 vCPUs (AMD EPYC, Intel Xeon).", "r²SCAN optical spectrum in VASP, 3 runs (100 atoms): 754 to 1,086 s each on 16 vCPUs (AMD EPYC, Intel Xeon).", "r²SCAN response to a field in VASP (100 atoms): 9,425 s on 16 vCPUs (AMD EPYC).", "r²SCAN+rVV10 force constants in VASP (100 atoms): 1,157 s on 16 vCPUs (AMD EPYC)."]}